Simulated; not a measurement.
{"material": "amorphous La₀.₅Ta₀.₅O₁.₇₁N₀.₁₉ on InGaAs₂", "family": "amorphous insulators on silicon, germanium and other cubic channels", "design": {"channel": "InGaAs2", "host": "Ta", "guest": "La", "share": 0.5, "nitrogen": 0.1}, "what": "one periodic stack of amorphous La₀.₅Ta₀.₅O₁.₇₁N₀.₁₉ and InGaAs₂(001), with two interfaces", "formula": "Ga24In24La23Ta23As40N10O89", "method": "A stack is periodic, with two abrupt interfaces on InGaAs₂(001), and has no native oxide, interlayer, hydrogen or fixed charge. Both of the channel's faces end in Ga and In. The insulator has just enough extra anions to take the electrons of the faces' cut bonds. The channel is an unstrained, ordered cell of eight atoms, and not a random alloy. The insulator was melted and quenched between the faces by the learned potential PET-MAD, with every mass set to 25 u, under restraints that keep the channel whole, its back bonds free of anions, the anions apart and the film unpolarised. Then r²SCAN relaxed it for up to about eight steps at one k-point, with the channel's inner planes held, and lined up the two sides by the potentials at their atoms. The insulator's edges are medians over 6 cells of the glass alone, which PET-MAD quenched and r²SCAN relaxed. They are from PBE0 with 1/ε∞ of exact exchange, in one snapshot of PET-MAD's zero-point and 300 K vibrations. The channel's edges are HSE06's at r²SCAN's lattice, with the valence edge raised as spin–orbit coupling raises r²SCAN's. The code is our DFT code, but for the channel's lattice and spin–orbit shift and the glass's ε∞, which are VASP's.", "check_against_measurements": {"summary": "This method failed its check, against internal photoemission from one group on 12 channels and photoemission from seven groups on silicon. Between channels, a change in the insulator's conduction edge over the channel's valence edge was 0.68 eV off (root mean square), where 0.5 was allowed and predicting no change gives 0.70. A change of insulator was 0.69 eV off for electrons, against 0.64, and 0.87 for holes, against 0.92. Without silica, both were about twice as far off as predicting no change. Against internal photoemission, the conduction edges of insulators other than silica lay 0.5 eV too low on silicon, on average, and 0.5 eV too high on germanium. Barriers for holes were 0.7 eV too high on average, and Al₂O₃'s and HfO₂'s on silicon 0.9 to 2.3 eV too high. Nine of the alloy channels weren't compared, SiGe among them. The channel's gap, which the barrier for electrons subtracts, is unchecked, as are the density, the permittivity and the bonds.", "properties": {}}, "caveats": ["The potential feels no long-range field, and it sets where the ions near the interface end up, and so the interface's dipole. Melting eight pairs again in r²SCAN moved their mean barriers by up to 0.7 eV, and the standard errors leave that out.", "A stack has a gap if r²SCAN gives it over 0.3 eV at its one k-point. The others are averaged in, and the mean is unsound if they are the majority.", "By our own rule, a cell is partly crystallised if its cations' strongest Bragg peak is over half a perfect crystal's. Glassy ones have 0.15 to 0.4 of it, and some lie between.", "The hybrid's gaps of these glasses can miss those of real films by about 2 eV either way. Silica's is 9.9 eV against a measured 8.9 (Afanas'ev and Stesmans, 2000)."], "this_stack": {"electron_barrier_ev": 2.75, "hole_barrier_ev": 1.66, "r2scan_gap_at_one_k_point_ev": 1.481}, "mean_of_all_stacks": {"electron_barrier_ev": 2.532, "hole_barrier_ev": 1.879, "percent_with_a_gap": 100.0}, "partly_crystallised": false, "strongest_bragg_peak_of_the_cations": 0.25, "mean_atom_of_the_channel_faces": {"bonds_to_insulator_anions": 2.125, "bonds_to_insulator_cations": 0.0, "bonds_along_the_face": 0.0, "share_with_under_four_bonds": 0.062}, "largest_force_left_ev_angstrom": 0.32, "quench_ps": 13.8, "structure_from_learned_potential": {"lattice_angstrom": [[11.782, 0.0, 0.0], [0.0, 11.782, 0.0], [0.0, 0.0, 33.289]], "sites_fractional": [["Ga", 0.0454, 0.0302, 0.4463], ["In", 0.2649, 0.2745, 0.4312], ["Ga", 0.9825, 0.5276, 0.4525], ["In", 0.3051, 0.811, 0.4335], ["Ga", 0.5033, 0.0222, 0.4361], ["In", 0.7833, 0.2655, 0.4403], ["Ga", 0.516, 0.4902, 0.4378], ["In", 0.714, 0.7224, 0.4519], ["As", 0.1068, 0.3916, 0.3982], ["As", 0.3906, 0.1372, 0.3901], ["As", 0.1215, 0.8809, 0.3994], ["As", 0.3931, 0.6292, 0.4009], ["As", 0.633, 0.3725, 0.3948], ["As", 0.9056, 0.1256, 0.3997], ["As", 0.6213, 0.8764, 0.4027], ["As", 0.8827, 0.645, 0.4026], ["Ga", 0.0087, 0.257, 0.3534], ["In", 0.2514, 0.0038, 0.3519], ["Ga", 0.0027, 0.7546, 0.3546], ["In", 0.2508, 0.5035, 0.3543], ["Ga", 0.5103, 0.2577, 0.3506], ["In", 0.7572, 0.0035, 0.3562], ["Ga", 0.5062, 0.7555, 0.354], ["In", 0.7632, 0.5113, 0.3542], ["As", 0.1151, 0.125, 0.3097], ["As", 0.385, 0.375, 0.3097], ["As", 0.1151, 0.625, 0.3097], ["As", 0.385, 0.875, 0.3097], ["As", 0.6151, 0.125, 0.3097], ["As", 0.885, 0.375, 0.3097], ["As", 0.6151, 0.625, 0.3097], ["As", 0.885, 0.875, 0.3097], ["Ga", 0.0, 0.0, 0.2654], ["In", 0.25, 0.25, 0.2654], ["Ga", 0.0, 0.5, 0.2654], ["In", 0.25, 0.75, 0.2654], ["Ga", 0.5, 0.0, 0.2654], ["In", 0.75, 0.25, 0.2654], ["Ga", 0.5, 0.5, 0.2654], ["In", 0.75, 0.75, 0.2654], ["As", 0.1151, 0.375, 0.2212], ["As", 0.385, 0.125, 0.2212], ["As", 0.1151, 0.875, 0.2212], ["As", 0.385, 0.625, 0.2212], ["As", 0.6151, 0.375, 0.2212], ["As", 0.885, 0.125, 0.2212], ["As", 0.6151, 0.875, 0.2212], ["As", 0.885, 0.625, 0.2212], ["Ga", 0.0, 0.25, 0.177], ["In", 0.25, 0.0, 0.177], ["Ga", 0.0, 0.75, 0.177], ["In", 0.25, 0.5, 0.177], ["Ga", 0.5, 0.25, 0.177], ["In", 0.75, 0.0, 0.177], ["Ga", 0.5, 0.75, 0.177], ["In", 0.75, 0.5, 0.177], ["As", 0.1151, 0.125, 0.1327], ["As", 0.385, 0.375, 0.1327], ["As", 0.1151, 0.625, 0.1327], ["As", 0.385, 0.875, 0.1327], ["As", 0.6151, 0.125, 0.1327], ["As", 0.885, 0.375, 0.1327], ["As", 0.6151, 0.625, 0.1327], ["As", 0.885, 0.875, 0.1327], ["Ga", 0.0053, 0.003, 0.0877], ["In", 0.2532, 0.2476, 0.0861], ["Ga", 0.003, 0.4974, 0.0914], ["In", 0.2524, 0.7497, 0.0872], ["Ga", 0.5023, 0.9958, 0.0897], ["In", 0.7549, 0.2456, 0.0871], ["Ga", 0.5026, 0.4943, 0.0876], ["In", 0.7476, 0.7506, 0.0895], ["As", 0.1276, 0.3993, 0.0445], ["As", 0.3872, 0.1055, 0.0435], ["As", 0.1226, 0.8823, 0.0424], ["As", 0.3883, 0.6209, 0.0413], ["As", 0.6135, 0.3638, 0.0426], ["As", 0.9014, 0.1314, 0.0403], ["As", 0.6263, 0.8834, 0.0436], ["As", 0.8774, 0.6119, 0.05], ["Ga", 0.0062, 0.2893, 0.0015], ["In", 0.2778, 0.9741, 0.9898], ["Ga", 0.9797, 0.7542, 0.0127], ["In", 0.2281, 0.5461, 0.9915], ["Ga", 0.5251, 0.2073, 0.0015], ["In", 0.7678, 0.0014, 0.9972], ["Ga", 0.5057, 0.7566, 0.0045], ["In", 0.7651, 0.4781, 0.0024], ["N", 0.4104, 0.3803, 0.4635], ["Ta", 0.5223, 0.9104, 0.6314], ["La", 0.9591, 0.6192, 0.8502], ["O", 0.6823, 0.2797, 0.714], ["La", 0.7652, 0.4846, 0.5164], ["O", 0.9756, 0.431, 0.6422], ["O", 0.1757, 0.2159, 0.6021], ["O", 0.8545, 0.897, 0.7588], ["O", 0.0964, 0.1121, 0.8737], ["O", 0.0556, 0.0063, 0.7504], ["O", 0.082, 0.6632, 0.9826], ["O", 0.2412, 0.4257, 0.9445], ["O", 0.8791, 0.8335, 0.8512], ["O", 0.9887, 0.6285, 0.772], ["La", 0.411, 0.5165, 0.7758], ["N", 0.9699, 0.6707, 0.585], ["Ta", 0.2702, 0.2638, 0.9435], ["O", 0.6815, 0.077, 0.7579], ["Ta", 0.7712, 0.9019, 0.6565], ["O", 0.6173, 0.9278, 0.684], ["O", 0.1727, 0.5126, 0.5741], ["O", 0.3627, 0.9059, 0.8872], ["Ta", 0.2904, 0.0625, 0.4934], ["O", 0.709, 0.6385, 0.8758], ["O", 0.2102, 0.3317, 0.5336], ["O", 0.4477, 0.9066, 0.5806], ["O", 0.8849, 0.3551, 0.9739], ["O", 0.8508, 0.0253, 0.6778], ["La", 0.309, 0.5552, 0.8815], ["O", 0.1985, 0.1542, 0.7967], ["La", 0.2669, 0.8102, 0.5635], ["O", 0.4819, 0.3069, 0.6619], ["O", 0.5894, 0.259, 0.7998], ["O", 0.4118, 0.2643, 0.9677], ["N", 0.6302, 0.5486, 0.7481], ["O", 0.9241, 0.3001, 0.7733], ["O", 0.353, 0.431, 0.8308], ["Ta", 0.2268, 0.3647, 0.5899], ["Ta", 0.074, 0.3655, 0.6775], ["Ta", 0.2548, 0.918, 0.6795], ["O", 0.2779, 0.9323, 0.8027], ["La", 0.0423, 0.0675, 0.6272], ["O", 0.7613, 0.01, 0.5394], ["Ta", 0.0352, 0.5822, 0.5431], ["O", 0.243, 0.993, 0.6272], ["O", 0.9577, 0.6955, 0.9165], ["Ta", 0.7959, 0.155, 0.5521], ["O", 0.7106, 0.7529, 0.799], ["O", 0.6817, 0.5407, 0.5766], ["O", 0.4042, 0.8574, 0.6709], ["O", 0.6756, 0.9258, 0.6099], ["O", 0.5839, 0.7008, 0.9569], ["La", 0.0324, 0.2951, 0.5074], ["Ta", 0.5009, 0.2639, 0.4912], ["Ta", 0.0499, 0.7786, 0.6241], ["O", 0.6335, 0.1267, 0.9733], ["N", 0.2233, 0.3925, 0.6542], ["O", 0.6022, 0.9014, 0.9123], ["O", 0.1405, 0.6666, 0.8758], ["O", 0.0821, 0.8998, 0.6684], ["O", 0.7686, 0.754, 0.679], ["Ta", 0.7048, 0.435, 0.7142], ["Ta", 0.609, 0.5828, 0.9158], ["N", 0.3795, 0.9462, 0.4649], ["O", 0.4082, 0.8515, 0.9719], ["O", 0.1237, 0.8829, 0.9341], ["Ta", 0.9676, 0.4632, 0.7694], ["La", 0.2909, 0.526, 0.5098], ["O", 0.821, 0.5132, 0.8032], ["O", 0.2745, 0.6575, 0.8019], ["O", 0.2561, 0.0893, 0.942], ["O", 0.624, 0.5679, 0.4688], ["Ta", 0.6853, 0.598, 0.8016], ["O", 0.5026, 0.1248, 0.8571], ["O", 0.3595, 0.3538, 0.7349], ["O", 0.1047, 0.4843, 0.4856], ["N", 0.1629, 0.1364, 0.4657], ["O", 0.9902, 0.6889, 0.6688], ["O", 0.2034, 0.7433, 0.6241], ["O", 0.4552, 0.071, 0.7706], ["Ta", 0.2049, 0.034, 0.7619], ["Ta", 0.5779, 0.1032, 0.8026], ["Ta", 0.8197, 0.3592, 0.9173], ["O", 0.9062, 0.4335, 0.8806], ["O", 0.0726, 0.8878, 0.5803], ["La", 0.5889, 0.3784, 0.6032], ["O", 0.7275, 0.7526, 0.5127], ["O", 0.4268, 0.5449, 0.6913], ["O", 0.8564, 0.4726, 0.7174], ["Ta", 0.3698, 0.4005, 0.6834], ["O", 0.8046, 0.2444, 0.5052], ["O", 0.6712, 0.9883, 0.8343], ["O", 0.7041, 0.226, 0.5905], ["N", 0.7239, 0.4936, 0.9418], ["N", 0.2158, 0.8228, 0.7316], ["La", 0.9946, 0.2441, 0.8384], ["O", 0.0311, 0.2143, 0.6808], ["O", 0.8212, 0.9973, 0.9345], ["O", 0.8909, 0.8725, 0.6191], ["O", 0.1061, 0.2358, 0.9627], ["O", 0.451, 0.7436, 0.7564], ["Ta", 0.3106, 0.7894, 0.7755], ["O", 0.0814, 0.4373, 0.7278], ["La", 0.8499, 0.5833, 0.6387], ["O", 0.8809, 0.063, 0.8142], ["O", 0.8878, 0.4027, 0.4624], ["O", 0.4943, 0.4763, 0.9079], ["La", 0.0031, 0.7906, 0.7301], ["O", 0.5911, 0.3471, 0.5263], ["Ta", 0.8062, 0.9187, 0.8119], ["O", 0.2639, 0.6641, 0.9416], ["La", 0.5033, 0.3325, 0.8583], ["O", 0.3078, 0.263, 0.89], ["La", 0.5375, 0.1268, 0.7068], ["O", 0.9772, 0.9579, 0.487], ["O", 0.3831, 0.3559, 0.5876], ["La", 0.0241, 0.0672, 0.932], ["N", 0.2781, 0.0521, 0.7095], ["O", 0.9521, 0.4375, 0.5482], ["La", 0.7954, 0.8016, 0.9215], ["La", 0.9012, 0.8616, 0.5364], ["O", 0.6849, 0.2999, 0.8938], ["O", 0.5807, 0.1514, 0.4601], ["La", 0.3555, 0.1129, 0.591], ["O", 0.9468, 0.1521, 0.5681], ["La", 0.289, 0.0749, 0.8615], ["O", 0.4887, 0.0703, 0.6393], ["O", 0.8692, 0.8342, 0.9863], ["O", 0.4045, 0.6651, 0.5378], ["O", 0.0469, 0.4446, 0.8169], ["O", 0.6747, 0.4847, 0.6621], ["Ta", 0.1156, 0.7275, 0.9288], ["La", 0.6745, 0.0968, 0.9038], ["O", 0.559, 0.5312, 0.8258], ["O", 0.8894, 0.2125, 0.9049], ["La", 0.5636, 0.7086, 0.6986], ["N", 0.3949, 0.1688, 0.517], ["O", 0.2419, 0.0027, 0.541], ["O", 0.4685, 0.6901, 0.8889], ["O", 0.5556, 0.7431, 0.629], ["Ta", 0.4644, 0.8279, 0.9165], ["La", 0.8752, 0.1175, 0.7417], ["O", 0.1579, 0.6809, 0.5229], ["O", 0.927, 0.6188, 0.4999], ["La", 0.5802, 0.7181, 0.5588]]}, "structure_after_r2scan": {"lattice_angstrom": [[11.782, 0.0, 0.0], [0.0, 11.782, 0.0], [0.0, 0.0, 33.289]], "sites_fractional": [["Ga", 0.0287, 0.0285, 0.4468], ["In", 0.2491, 0.2705, 0.4322], ["Ga", 0.9601, 0.5184, 0.4517], ["In", 0.2976, 0.8063, 0.4356], ["Ga", 0.4916, 0.021, 0.4362], ["In", 0.7608, 0.2544, 0.4407], ["Ga", 0.499, 0.4892, 0.4387], ["In", 0.7055, 0.7165, 0.4538], ["As", 0.0985, 0.3909, 0.397], ["As", 0.3803, 0.1365, 0.3901], ["As", 0.1124, 0.8762, 0.4013], ["As", 0.3868, 0.6305, 0.3995], ["As", 0.6201, 0.3716, 0.3954], ["As", 0.8948, 0.1259, 0.3991], ["As", 0.6138, 0.8746, 0.4037], ["As", 0.8722, 0.6445, 0.4023], ["Ga", 0.0037, 0.254, 0.3534], ["In", 0.2444, 0.9969, 0.3531], ["Ga", 0.9988, 0.7514, 0.355], ["In", 0.2475, 0.5003, 0.3546], ["Ga", 0.5043, 0.254, 0.3509], ["In", 0.7517, 0.9984, 0.3568], ["Ga", 0.5046, 0.7551, 0.3542], ["In", 0.7572, 0.5063, 0.355], ["As", 0.1151, 0.125, 0.3097], ["As", 0.385, 0.375, 0.3097], ["As", 0.1151, 0.625, 0.3097], ["As", 0.385, 0.875, 0.3097], ["As", 0.6151, 0.125, 0.3097], ["As", 0.885, 0.375, 0.3097], ["As", 0.6151, 0.625, 0.3097], ["As", 0.885, 0.875, 0.3097], ["Ga", 0.0, 0.0, 0.2654], ["In", 0.25, 0.25, 0.2654], ["Ga", 0.0, 0.5, 0.2654], ["In", 0.25, 0.75, 0.2654], ["Ga", 0.5, 0.0, 0.2654], ["In", 0.75, 0.25, 0.2654], ["Ga", 0.5, 0.5, 0.2654], ["In", 0.75, 0.75, 0.2654], ["As", 0.1151, 0.375, 0.2212], ["As", 0.385, 0.125, 0.2212], ["As", 0.1151, 0.875, 0.2212], ["As", 0.385, 0.625, 0.2212], ["As", 0.6151, 0.375, 0.2212], ["As", 0.885, 0.125, 0.2212], ["As", 0.6151, 0.875, 0.2212], ["As", 0.885, 0.625, 0.2212], ["Ga", 0.0, 0.25, 0.177], ["In", 0.25, 0.0, 0.177], ["Ga", 0.0, 0.75, 0.177], ["In", 0.25, 0.5, 0.177], ["Ga", 0.5, 0.25, 0.177], ["In", 0.75, 0.0, 0.177], ["Ga", 0.5, 0.75, 0.177], ["In", 0.75, 0.5, 0.177], ["As", 0.1151, 0.125, 0.1327], ["As", 0.385, 0.375, 0.1327], ["As", 0.1151, 0.625, 0.1327], ["As", 0.385, 0.875, 0.1327], ["As", 0.6151, 0.125, 0.1327], ["As", 0.885, 0.375, 0.1327], ["As", 0.6151, 0.625, 0.1327], ["As", 0.885, 0.875, 0.1327], ["Ga", 0.0042, 0.0013, 0.0877], ["In", 0.2494, 0.2512, 0.0858], ["Ga", 0.0033, 0.4961, 0.0913], ["In", 0.2538, 0.7468, 0.0872], ["Ga", 0.5017, 0.9964, 0.0897], ["In", 0.7511, 0.2474, 0.087], ["Ga", 0.5017, 0.493, 0.0872], ["In", 0.7482, 0.7503, 0.0893], ["As", 0.1242, 0.3985, 0.0437], ["As", 0.386, 0.109, 0.0446], ["As", 0.1212, 0.8781, 0.0433], ["As", 0.3839, 0.6145, 0.0408], ["As", 0.6066, 0.3606, 0.0418], ["As", 0.8952, 0.1279, 0.0421], ["As", 0.6225, 0.8806, 0.0441], ["As", 0.8764, 0.6094, 0.0503], ["Ga", 0.9975, 0.283, 0.003], ["In", 0.279, 0.9704, 0.9946], ["Ga", 0.9828, 0.7477, 0.0125], ["In", 0.227, 0.5431, 0.9876], ["Ga", 0.5189, 0.2041, 0.9982], ["In", 0.7569, 0.0046, 0.998], ["Ga", 0.5038, 0.7502, 0.0058], ["In", 0.7624, 0.4747, 0.0036], ["N", 0.3913, 0.3796, 0.464], ["Ta", 0.4863, 0.8906, 0.6322], ["La", 0.9267, 0.5988, 0.8502], ["O", 0.6019, 0.2821, 0.7141], ["La", 0.7409, 0.4688, 0.5164], ["O", 0.9293, 0.4144, 0.6427], ["O", 0.1581, 0.2057, 0.6026], ["O", 0.8166, 0.881, 0.7627], ["O", 0.0752, 0.0938, 0.876], ["O", 0.022, 0.9797, 0.7514], ["O", 0.0802, 0.6569, 0.9814], ["O", 0.2282, 0.4018, 0.9507], ["O", 0.8397, 0.8179, 0.8564], ["O", 0.948, 0.6101, 0.7722], ["La", 0.3932, 0.4545, 0.776], ["N", 0.9324, 0.6679, 0.5826], ["Ta", 0.2528, 0.2445, 0.945], ["O", 0.6294, 0.084, 0.759], ["Ta", 0.733, 0.8845, 0.6587], ["O", 0.579, 0.8974, 0.6847], ["O", 0.128, 0.5048, 0.5746], ["O", 0.3504, 0.8938, 0.8894], ["Ta", 0.274, 0.0601, 0.4939], ["O", 0.6907, 0.6069, 0.8722], ["O", 0.1784, 0.323, 0.5352], ["O", 0.4182, 0.8958, 0.5803], ["O", 0.8731, 0.346, 0.9759], ["O", 0.8029, 0.0069, 0.6836], ["La", 0.31, 0.5791, 0.8689], ["O", 0.1587, 0.1322, 0.7973], ["La", 0.2336, 0.8053, 0.5654], ["O", 0.4256, 0.2802, 0.6507], ["O", 0.5337, 0.2618, 0.806], ["O", 0.4069, 0.2454, 0.9616], ["N", 0.5918, 0.5343, 0.752], ["O", 0.8892, 0.2774, 0.7763], ["O", 0.3232, 0.4104, 0.8363], ["Ta", 0.193, 0.3645, 0.5913], ["Ta", 0.0295, 0.3519, 0.6781], ["Ta", 0.217, 0.8924, 0.6787], ["O", 0.2375, 0.9016, 0.8017], ["La", 0.0225, 0.0611, 0.626], ["O", 0.7248, 0.0174, 0.5432], ["Ta", 0.0011, 0.5797, 0.5414], ["O", 0.2145, 0.9795, 0.627], ["O", 0.9389, 0.6699, 0.9181], ["Ta", 0.7658, 0.1611, 0.5547], ["O", 0.6752, 0.7387, 0.8031], ["O", 0.6595, 0.5372, 0.5764], ["O", 0.3644, 0.8297, 0.6673], ["O", 0.6413, 0.9047, 0.6107], ["O", 0.5813, 0.6973, 0.9583], ["La", 0.0059, 0.286, 0.5076], ["Ta", 0.4801, 0.2616, 0.4916], ["Ta", 0.0086, 0.7714, 0.6234], ["O", 0.631, 0.1238, 0.9727], ["N", 0.1785, 0.3821, 0.6545], ["O", 0.5944, 0.9019, 0.9153], ["O", 0.1163, 0.6558, 0.8704], ["O", 0.0464, 0.8909, 0.6687], ["O", 0.7378, 0.735, 0.6797], ["Ta", 0.6592, 0.4265, 0.7153], ["Ta", 0.5953, 0.5737, 0.9169], ["N", 0.3669, 0.9477, 0.4649], ["O", 0.4029, 0.8441, 0.9747], ["O", 0.0952, 0.8651, 0.9261], ["Ta", 0.926, 0.4423, 0.7703], ["La", 0.2645, 0.5164, 0.5133], ["O", 0.7829, 0.4944, 0.8048], ["O", 0.2757, 0.6267, 0.7963], ["O", 0.2414, 0.069, 0.9454], ["O", 0.6068, 0.5669, 0.4698], ["Ta", 0.6484, 0.5846, 0.8069], ["O", 0.4772, 0.1129, 0.863], ["O", 0.3324, 0.2969, 0.7285], ["O", 0.0786, 0.4776, 0.4863], ["N", 0.1476, 0.1337, 0.4657], ["O", 0.9545, 0.6752, 0.6667], ["O", 0.1647, 0.7404, 0.6259], ["O", 0.4027, 0.0676, 0.7795], ["Ta", 0.1711, 0.0105, 0.763], ["Ta", 0.5347, 0.1024, 0.8059], ["Ta", 0.8017, 0.3467, 0.9198], ["O", 0.8872, 0.4182, 0.8825], ["O", 0.0394, 0.8838, 0.58], ["La", 0.5524, 0.3843, 0.6033], ["O", 0.704, 0.7634, 0.513], ["O", 0.3915, 0.5092, 0.696], ["O", 0.8154, 0.4398, 0.7197], ["Ta", 0.3286, 0.3722, 0.6806], ["O", 0.7771, 0.2449, 0.5062], ["O", 0.6304, 0.9771, 0.8326], ["O", 0.6777, 0.2374, 0.5928], ["N", 0.711, 0.4873, 0.9443], ["N", 0.1803, 0.7891, 0.7277], ["La", 0.9768, 0.2273, 0.8394], ["O", 0.9974, 0.1988, 0.6808], ["O", 0.8087, 0.9858, 0.9369], ["O", 0.859, 0.8675, 0.621], ["O", 0.0921, 0.2172, 0.9658], ["O", 0.4264, 0.7667, 0.751], ["Ta", 0.2827, 0.7674, 0.7707], ["O", 0.0414, 0.419, 0.7291], ["La", 0.8112, 0.5705, 0.6353], ["O", 0.8409, 0.0439, 0.8192], ["O", 0.8694, 0.3908, 0.4604], ["O", 0.4732, 0.4776, 0.9127], ["La", 0.9632, 0.7704, 0.7296], ["O", 0.5632, 0.3447, 0.5281], ["Ta", 0.7656, 0.8978, 0.8156], ["O", 0.2505, 0.6488, 0.9348], ["La", 0.4653, 0.3148, 0.8709], ["O", 0.2716, 0.2398, 0.8906], ["La", 0.4731, 0.1184, 0.7105], ["O", 0.9506, 0.9667, 0.4875], ["O", 0.3455, 0.3952, 0.5855], ["La", 0.0093, 0.0481, 0.935], ["N", 0.2481, 0.0225, 0.7111], ["O", 0.9199, 0.4317, 0.5475], ["La", 0.7848, 0.7898, 0.9276], ["La", 0.8676, 0.873, 0.5381], ["O", 0.6635, 0.292, 0.8975], ["O", 0.5662, 0.152, 0.461], ["La", 0.3309, 0.1042, 0.5936], ["O", 0.9176, 0.1493, 0.569], ["La", 0.2641, 0.0536, 0.8611], ["O", 0.4534, 0.0482, 0.6433], ["O", 0.8734, 0.8319, 0.9879], ["O", 0.3743, 0.6633, 0.5361], ["O", 0.012, 0.4262, 0.8168], ["O", 0.6322, 0.4884, 0.664], ["Ta", 0.0968, 0.7106, 0.9241], ["La", 0.6732, 0.0879, 0.9005], ["O", 0.5126, 0.5277, 0.8287], ["O", 0.867, 0.1984, 0.9071], ["La", 0.5272, 0.6878, 0.6972], ["N", 0.3755, 0.1675, 0.5185], ["O", 0.22, 0.996, 0.5397], ["O", 0.4744, 0.6919, 0.89], ["O", 0.5214, 0.722, 0.6268], ["Ta", 0.4586, 0.8259, 0.9189], ["La", 0.8381, 0.0927, 0.7462], ["O", 0.1268, 0.675, 0.5237], ["O", 0.8935, 0.6087, 0.4971], ["La", 0.552, 0.7164, 0.557]]}, "definitions": "The barrier for holes is the channel's valence edge less the insulator's, and that for electrons is the insulator's conduction edge less the channel's. By our own rule, the glass's valence edge passes over one filled level for every 20 anions, which in oxides usually puts it 0.2 to 0.7 eV under the highest, and with nitrogen can put it further. Its conduction edge passes over up to as many empty levels that are spread over fewer than ten atoms.", "run_times": ["r²SCAN and HSE06 on the channel's crystal in our DFT code (8 atoms): 279 s on 16 vCPUs (AMD EPYC).", "melt, quench and vibrations of the glass with PET-MAD, 6 runs (93 atoms): 976 to 1,586 s each on 4 vCPUs (Intel Xeon).", "r²SCAN relaxation of the glass in our DFT code, 6 runs (93 atoms): 315 to 918 s each on 16 vCPUs (Intel Xeon).", "levels of the glass in our DFT code, once with HSE06 and twice with dielectric-dependent PBE0, 6 runs (93 atoms): 209 to 682 s each on 16 vCPUs (AMD EPYC, Intel Xeon).", "melt and quench of the insulator on the channel with PET-MAD, 10 runs (233 atoms): 762 to 1,002 s each on 16 vCPUs (AMD EPYC, Intel Xeon).", "r²SCAN relaxation of the stack in our DFT code, 10 runs (233 atoms): 373 to 874 s each on 16 vCPUs (Intel Xeon)."]}